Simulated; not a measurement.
{"material": "LaAlO₃/BaGeO₃ on NdGaO₃(001)", "family": "junctions of perovskite oxides", "design": {"substrate": "NdGaO3", "face": "001", "first": "LaAlO3", "second": "BaGeO3"}, "method": "PAW at 520 eV. Each layer is relaxed in r²SCAN as a strained bulk crystal. Its band edges are those of a dielectric-dependent hybrid, which is PBE0 with its share of exact exchange set once to the inverse of the layer's electronic permittivity in r²SCAN. r²SCAN adds the shifts from a finer k-mesh and from spin–orbit coupling. The potentials at the atoms of an r²SCAN superlattice line up the two layers, whose middles are held while the interfaces relax, and the barriers are the mean of its two interfaces'.", "check_against_measurements": {"summary": "The barrier for holes was compared with five measured junctions (Schafranek et al., 2011; Treske et al., 2015; Baniecki et al., 2017; Kim et al., 2019; Hoffmann et al., 2026), which are too few for a verdict. Two of the five are photoemission values that their authors think 0.3 and 0.4 eV too small, and two more junctions were left out since laboratories disagree. Its mean error was 0.58 eV in a value, more than the measured values' mean size of 0.34 eV, and 0.43 eV in a change between two junctions, which beats predicting no change (0.73 eV) only through one of the five. Two barriers calculated as 1.1 eV were measured as 0.16 and 0.30 eV, and one calculated as −0.54 eV as 0.15 eV. HSE06, which hadn't been chosen beforehand, did better on the same five, with 0.37 eV in a value and 0.16 eV in a change. The barrier for electrons did worse than predicting no change, with a mean error of 1.2 eV on six junctions, whose values were derived from valence offsets and gaps, or from tunnelling fits that their authors call underestimates (Kim et al., 2017 and 2019; Cho et al., 2021). Alloys and the gaps are unchecked.", "properties": {"barrier for holes": {"bar": "missed, with too few cases, an error in a change of 0.43 eV, against a bar of 0.35 and 0.73 for predicting no change, and an error in a value of 0.58 eV, against a bar of 0.17", "least_change_taken_as_resolved": "0.75 eV"}}, "failed": {"barrier for electrons": "an error in a change of 0.83 eV, against a bar of 0.13 and 0.27 for predicting no change"}}, "no_result": "A layer has next to no gap in r²SCAN, so it has no permittivity to set the hybrid by.", "run_times": ["r²SCAN relaxation of a strained layer in the DFT code, 4 runs (20 atoms): 17 to 33 s each on 16 vCPUs (AMD EPYC).", "r²SCAN bands and permittivity of a strained layer in the DFT code (20 atoms): 84 s on 16 vCPUs (Intel Xeon).", "r²SCAN bands and permittivity of a strained layer in the DFT code, with no result: 9 s on 16 vCPUs (AMD EPYC).", "r²SCAN relaxation of the superlattice (120 atoms): 168 s on 16 vCPUs (AMD EPYC)."]}